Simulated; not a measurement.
{"formula": "SrHfN2", "space_group": "I-42d", "property": "refractive index and optical absorption", "method": {"name": "r²SCAN by independent particles, moved to HSE06's gap, without excitons, local fields, phonons or spin–orbit coupling", "program": "dft", "known_error": "In our tests on 54 crystals with direct gaps over 1.2 eV, it missed the refractive index measured below the gap by 3% on average, while Abbe numbers were about a quarter too high, and absorption near the edge was often only half the measured."}, "notes": ["The onsets share the error of HSE06's gap. In our tests on 150 semiconductors to which it gave 1 to 4 eV, HSE06 missed the measured gap by 0.3 eV on average, and was up to about 1 eV too narrow in ionic ones.", "The remaining notes are on the crystal's structure and ground state.", "The gap in r²SCAN is typically 20 to 30% too narrow, by our tests."], "caution": "The crystal's structure or ground state is in some doubt; see the notes after the results.", "structure": {"cell": {"a": 5.765, "c": 8.469}, "sites": [["Sr", "4a", 0, 0, 0], ["Hf", "4b", 0, 0, 0.5], ["N", "8d", 0.3242, 0.25, 0.125]], "relaxed_in": "r²SCAN", "starting_structure": "a calculated one from the Alexandria database"}, "values": {"refractive_index_at_long_wavelengths": 2.32, "electronic_permittivity": 5.37, "refractive_index_at_589_nm": 2.42, "refractive_index_at_589_nm_by_polarisation": {"across c": 2.43, "along c": 2.4}, "birefringence_at_long_wavelengths": 0.04, "birefringence_at_589_nm": 0.035, "abbe_number": 17, "onset_of_direct_absorption_at_1_per_μm_eV": 3.78, "onset_above_band_gap_eV": 0.57, "onset_of_direct_absorption_at_10_per_μm_eV": 4.06, "direct_absorption_at_589_nm_per_μm": 0, "efficiency_of_an_ideal_solar_cell_0.5_μm_thick_by_direct_absorption_percent": 0.4}, "ground_state": {"method": "r²SCAN", "program": "dft", "energy_above_hull_meV_per_atom": 75, "magnetic_order": "none"}, "notes_on_the_results": {"notes": ["Every transition is moved up by 0.52 eV, which makes the least direct gap 3.30 eV, as in HSE06. The band gap in HSE06 is 3.22 eV, and without phonons nothing is absorbed between the two.", "The transition across r²SCAN's least direct gap, at Γ, is forbidden or nearly so: its Kane energy 2|p|²/m is under 0.01 eV. The first transition at that point whose mean Kane energy is 1 eV or more lies 1.06 eV higher.", "Direct absorption that is under 1 per μm, but can still matter in a thick piece, begins at the least direct gap of 3.30 eV.", "The polarisations' onsets lie close together: their spread, from where one reaches 1 per μm to where all do, is 0.03 eV.", "Up to 10 eV, the mean ε₂, smoothed by 0.1 eV, has peaks of 6.9 at 5.0 eV and 9.4 at 7.0 eV.", "Spin–orbit coupling, which is left out, narrows the band gap by 0.05 eV, but hardly changes the least direct one.", "The remaining notes are on the crystal's structure and ground state.", "The crystal lies 75 meV per atom above another structure of this formula, one from the Materials Project in space group P4/nmm.", "Another structure of this formula, one from the Materials Project in space group R-3m, lies 57 meV per atom below the crystal."]}, "run_times": {"this_property": ["HSE06 single point with band energies (8 atoms, 75 k-points, bands at 5 k-points): 17 s on 16 vCPUs (AMD EPYC).", "r²SCAN single point with independent-particle optics (8 atoms, 5×5×5 k-mesh, 95 bands, k·p interpolation between the k-points): 37 s on 4 vCPUs (AMD EPYC).", "r²SCAN single point with independent-particle optics (8 atoms, 5×5×5 k-mesh, 1 k-point for the optics, 35 empty bands): 12 s on 4 vCPUs (AMD EPYC).", "Together these used 7.8 vCPU-minutes."]}}